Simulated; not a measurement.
{"formula": "RbGaSn2F8", "space_group": "P-1", "property": "Bader charges", "method": {"name": "r²SCAN+rVV10, with Bader's analysis of the density", "program": "our DFT code", "known_error": "In our tests on over 100 crystals, our DFT code's and VASP's mean charges of an element differed by 0.01 e in the median, and by about 0.3 e at most, in perchlorates, where our DFT code's match a calculation with all the electrons."}, "notes": ["A Bader charge is not an oxidation state: in a salt it's usually smaller, and in an alloy it also counts how the atoms share the space.", "Our own script averages the atoms' charges, and gives any maximum of the density on a bond between two like atoms of a non-metal or metalloid to those atoms.", "The values leave out spin–orbit coupling.", "The remaining notes are on the crystal's structure and ground state.", "The gap of a halide in r²SCAN+rVV10 is typically 25 to 35% too narrow, by our tests."], "caution": "The crystal's structure or ground state is in some doubt; see the notes after the results.", "structure": {"cell": {"a": 4.906, "b": 6.407, "c": 6.647, "alpha": 107.01, "beta": 102.89, "gamma": 97.21}, "sites": [["Rb", "1a", 0, 0, 0], ["Ga", "1f", 0.5, 0, 0.5], ["Sn", "2i", 0.7429, 0.5549, 0.2586], ["F", "2i", 0.3859, 0.2441, 0.4272], ["F", "2i", 0.1223, 0.8373, 0.3652], ["F", "2i", 0.412, 0.1336, 0.7686], ["F", "2i", 0.2773, 0.4429, 0.0721]], "relaxed_in": "r²SCAN+rVV10", "starting_structure": "a calculated one from the Alexandria database"}, "values": {"mean_charges_e": {"Rb": 0.91, "Ga": 2.19, "Sn": 1.61, "F": -0.79}, "mean_basin_volumes_Å3": {"Rb": 25.4, "Ga": 6.4, "Sn": 22.9, "F": 14.1}}, "ground_state": {"method": "r²SCAN+rVV10", "program": "our DFT code", "energy_above_hull_meV_per_atom": 19, "magnetic_order": "none"}, "notes_on_the_results": {"notes": ["The remaining notes are on the crystal's structure and ground state.", "The crystal's strongest bonds, judged by their lengths, formed layers before its relaxation, and now form a three-dimensional network."]}, "run_times": {"this_property": ["Our DFT code, r²SCAN+rVV10 single point with Bader charges (12 atoms, 200 k-points): 11 s on 16 vCPUs (Intel Xeon)."]}}